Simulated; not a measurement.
{"formula": "BaPtGa6", "space_group": "P4/mmm", "property": "Bader charges", "method": {"name": "r²SCAN, with Bader's analysis of the density", "program": "our DFT code", "known_error": "In our tests on over 100 crystals, our DFT code's and VASP's mean charges of an element differed by 0.01 e in the median, and by about 0.3 e at most, in perchlorates, where our DFT code's match a calculation with all the electrons."}, "notes": ["Sites are numbered by element in the order of the structure's list, and are given only where an element's atoms differ by 0.05 e or more.", "A Bader charge is not an oxidation state: in a salt it's usually smaller, and in an alloy it also counts how the atoms share the space.", "Our own script averages the atoms' charges, and gives any maximum of the density on a bond between two like atoms of a non-metal or metalloid to those atoms.", "Electrons between the atoms, as in an electride, count as an atom's unless the density has a maximum there.", "The values leave out spin–orbit coupling."], "structure": {"cell": {"a": 4.461, "c": 8.118}, "sites": [["Ba", "1a", 0, 0, 0], ["Pt", "1b", 0, 0, 0.5], ["Ga", "2h", 0.5, 0.5, 0.1581], ["Ga", "4i", 0, 0.5, 0.335]], "relaxed_in": "r²SCAN", "starting_structure": "a calculated one from the Open Quantum Materials Database"}, "values": {"mean_charges_e": {"Ba": 1.19, "Pt": -1.34, "Ga": 0.03}, "charges_of_unlike_sites_e": {"Ga1": -0.41, "Ga2": 0.25}, "mean_basin_volumes_Å3": {"Ba": 25.4, "Pt": 23.9, "Ga": 18.7}}, "ground_state": {"method": "r²SCAN", "program": "our DFT code", "energy_above_hull_meV_per_atom": 0, "magnetic_order": "none"}, "run_times": {"this_property": ["Our DFT code, r²SCAN single point with Bader charges (8 atoms, 512 k-points): 21 s on 4 vCPUs (AMD EPYC)."]}}